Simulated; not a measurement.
{"material": "Fm-3m ScSb(100) on I4/mmm TaNi₂(001)", "family": "joints between two conductors", "design": {"substrate": "TaNi2", "film": "ScSb", "fit": 1}, "method": "One abrupt interface between two stoichiometric slabs in vacuum, at 0 K, with the film strained to the substrate. Indices are on the axes of each space group's standard setting. Each crystal was relaxed beforehand in r²SCAN+rVV10 in VASP. The learned potential PET-MAD ranked its faces and endings, and with D3 chose the arrangement, and but for magnetic metals and some other magnets set the film's thinning and inner displacements and each slab's far face, which DFT holds as they are. r²SCAN+rVV10 in our DFT code (PAW, 480 eV, dipole correction) relaxed up to 6 Å on each side of the interface, and the same atoms of each slab alone, for up to three pairs of endings. The values are those of the pair with the highest work of separation less the cost of its two cuts, which is the potential's less what the bare slabs gain in DFT.", "check_against_measurements": {"summary": "The works were compared with published values for 30 pairs. The 6 pairs of solid elements, whose values rest on estimated surface energies, were 0.27 J/m² off (root mean square), but the 24 of a metal on a carbide, nitride or boride, mostly measured as liquid drops and then raised by 28% (the median by which the solid metals' calculated surface energies exceed their liquids' measured surface tensions), were 1.3 J/m² too high on average, and their differences hardly beat predicting none (1.15 against 1.26 J/m²). The work functions of 41 faces, nearly all of elements, were 0.31 eV off, and 0.11 eV too low on average. Works between other compounds, and the distance, are unchecked. About a fifth of the library was added after this comparison: most of its magnets, ordered alloys and semimetals, every crystal of over 24 atoms, and those with Pr, Nd or a noble gas.", "properties": {"work of separation": {"bar": "missed, with an error in a change of 1.18 J/m², against a bar of 0.45 and 1.44 for predicting no change", "least_change_taken_as_resolved": "1.45 J/m²"}, "contact potential": {"bar": "missed, with an error in a change of 0.41 eV, against a bar of 0.30 and 0.82 for predicting no change", "least_change_taken_as_resolved": "0.45 eV"}}}, "warnings": ["Nothing tests how far the two crystals would react in time, or whether this interface could be grown. Other faces, endings or oxygen contents can give very different values."], "substrate": {"formula": "TaNi2", "space_group": "I4/mmm", "lattice_lengths_A": [3.135, 3.135, 7.807], "face": "(001)", "cells_in_the_ending": 1, "outer_planes_before_relaxing": "Ni, Ta at 1.3 Å, Ni at 2.6 Å", "on_the_relaxed_bare_face": "each element's outermost atom lies at a depth of 0.0 Å for Ni and 1.2 Å for Ta", "bare_work_function_eV": 5.21}, "film": {"formula": "ScSb", "space_group": "Fm-3m", "lattice_lengths_A": [5.872, 5.872, 5.872], "face": "(100)", "cells_in_the_ending": 1, "outer_planes_before_relaxing": "ScSb, ScSb at 2.9 Å", "on_the_relaxed_bare_face": "each element's outermost atom lies at a depth of 0.0 Å for Sb and 0.3 Å for Sc", "note": "The lattice lengths are the unstrained crystal's, and the bare levels the strained film's.", "bare_work_function_eV": 4.29}, "fit": "5 cells of ScSb(100) on 9 of TaNi₂(001), with [031] along [010], in 88.4 Å² and 121 atoms; the film is strained by +1.3% and +1.3% in the plane and −0.3% along its normal", "values": {"work_of_separation_J_per_m2": 2.59, "shortest_distance_across_A": 2.46, "contact_potential_eV": -0.92}, "standard_errors": {}, "definitions": {"work_of_separation_J_per_m2": "The energy to part the interface into two relaxed slabs, with the film still strained.", "shortest_distance_across_A": "The shortest distance between an atom of the substrate and one of the film.", "contact_potential_eV": "The film's work function less the substrate's, on the bare faces that join."}, "search": ["the learned potential PET-MAD, with D3's dispersion, relaxed 32 placings, and has a work of separation of 2.86 J/m² for this one", "TaNi₂ ends, before relaxing and in one cell of its face, in Ni, Ta at 1.3 Å, Ni at 2.6 Å", "ScSb ends, before relaxing and in one cell of its face, in ScSb, ScSb at 2.9 Å"], "other_endings": [], "bonding": "shortest distance across 2.46 Å (Sb–Ni, the film's atom first); contacts within 1.17 times their covalent radii and 0.7 Å of both atoms' shortest: Sb–Ni 15.8 per nm² at 2.46–2.82 Å, Sc–Ni 15.8 per nm² at 2.53–3.16 Å, Sb–Ta 2.3 per nm² at 3.09 Å", "structure": {"cell_A": [[9.404, 0.0, 0.0], [0.0, 9.404, 0.0], [0.0, 0.0, 34.56]], "symbols": "Ni Ta Ni Ni Ta Ni Ni Ta Ni Ni Ta Ni Ni Ta Ni Ni Ta Ni Ni Ta Ni Ni Ta Ni Ni Ta Ni Ni Ta Ni Ni Ta Ni Ni Ta Ni Ni Ta Ni Ni Ta Ni Ni Ta Ni Ni Ta Ni Ni Ta Ni Ni Ta Ni Ni Ta Ni Ni Ta Ni Ni Ta Ni Ni Ta Ni Ni Ta Ni Ni Ta Ni Ni Ta Ni Ni Ta Ni Ni Ta Ni Sc Sb Sc Sb Sc Sb Sc Sb Sc Sb Sc Sb Sc Sb Sc Sb Sc Sb Sc Sb Sc Sb Sc Sb Sc Sb Sc Sb Sc Sb Sc Sb Sc Sb Sc Sb Sc Sb Sc Sb", "substrate_atoms": 81, "positions_from_the_learned_potential_A": [[1.56, 1.57, 6.71], [9.4, 9.4, 7.94], [1.57, 1.57, 9.29], [9.4, 0.0, 10.56], [1.57, 1.57, 11.86], [3.13, 3.08, 13.15], [1.46, 1.49, 14.56], [9.4, 9.4, 16.09], [1.58, 1.94, 17.15], [1.56, 4.7, 6.71], [9.4, 3.13, 7.94], [1.57, 4.7, 9.29], [9.4, 3.14, 10.56], [1.57, 4.7, 11.86], [3.11, 6.32, 13.13], [1.53, 4.67, 14.42], [9.33, 3.18, 15.77], [1.79, 4.78, 17.0], [1.56, 7.84, 6.71], [9.4, 6.27, 7.94], [1.57, 7.84, 9.29], [9.4, 6.27, 10.56], [1.57, 7.84, 11.86], [3.09, 0.01, 13.19], [1.48, 7.96, 14.53], [0.08, 6.22, 15.77], [1.87, 7.67, 17.02], [4.7, 1.57, 6.71], [3.13, 9.4, 7.94], [4.7, 1.57, 9.29], [3.13, 0.0, 10.56], [4.7, 1.57, 11.86], [6.3, 3.08, 13.13], [4.7, 1.45, 14.49], [3.12, 0.03, 15.86], [4.67, 1.84, 17.1], [4.7, 4.7, 6.71], [3.13, 3.13, 7.94], [4.7, 4.7, 9.29], [3.13, 3.14, 10.56], [4.7, 4.7, 11.86], [6.28, 6.33, 13.15], [4.71, 4.7, 14.39], [3.13, 3.15, 15.64], [4.71, 4.7, 17.06], [4.7, 7.84, 6.71], [3.13, 6.27, 7.94], [4.7, 7.84, 9.29], [3.13, 6.27, 10.56], [4.7, 7.84, 11.86], [6.32, 9.39, 13.19], [4.72, 7.95, 14.48], [3.19, 6.27, 15.58], [4.67, 7.6, 17.07], [7.83, 1.57, 6.71], [6.27, 9.4, 7.94], [7.83, 1.57, 9.29], [6.27, 0.0, 10.56], [7.84, 1.57, 11.86], [9.38, 3.1, 13.18], [7.91, 1.43, 14.54], [6.28, 9.38, 15.89], [7.55, 1.75, 17.02], [7.83, 4.7, 6.71], [6.27, 3.13, 7.94], [7.83, 4.7, 9.29], [6.27, 3.14, 10.56], [7.84, 4.7, 11.86], [0.02, 6.3, 13.18], [7.86, 4.73, 14.42], [6.21, 3.13, 15.59], [7.62, 4.61, 16.99], [7.83, 7.84, 6.71], [6.27, 6.27, 7.94], [7.83, 7.84, 9.29], [6.27, 6.27, 10.56], [7.84, 7.84, 11.86], [0.0, 0.0, 13.17], [7.94, 7.91, 14.55], [6.27, 6.26, 15.65], [7.85, 7.45, 17.13], [2.85, 3.73, 27.57], [3.79, 6.55, 27.85], [3.79, 6.54, 24.84], [2.85, 3.72, 24.75], [2.88, 3.71, 21.82], [3.77, 6.54, 21.85], [3.32, 6.4, 18.99], [3.06, 3.43, 18.77], [4.73, 9.37, 27.57], [5.68, 2.78, 27.85], [5.67, 2.78, 24.84], [4.73, 9.37, 24.75], [4.73, 9.37, 21.86], [5.7, 2.8, 21.85], [6.14, 2.97, 18.99], [4.77, 0.0, 18.85], [8.49, 1.85, 27.57], [0.03, 4.67, 27.85], [0.03, 4.66, 24.84], [8.49, 1.84, 24.75], [8.54, 1.87, 21.9], [0.03, 4.67, 21.87], [0.01, 4.63, 18.96], [8.96, 1.81, 18.99], [0.97, 7.49, 27.57], [1.91, 0.9, 27.85], [1.91, 0.9, 24.84], [0.97, 7.48, 24.75], [0.94, 7.46, 21.9], [1.93, 0.89, 21.95], [2.05, 0.47, 19.16], [0.5, 7.45, 19.0], [6.61, 5.61, 27.57], [7.56, 8.43, 27.85], [7.55, 8.43, 24.84], [6.61, 5.6, 24.75], [6.59, 5.63, 21.82], [7.53, 8.44, 21.99], [7.43, 8.79, 19.23], [6.39, 5.92, 18.77]], "relaxed_positions_A": [[1.56, 1.57, 6.71], [9.4, 9.4, 7.94], [1.57, 1.57, 9.29], [9.4, 0.0, 10.56], [1.57, 1.57, 11.86], [3.14, 3.1, 13.16], [1.5, 1.5, 14.54], [9.4, 9.4, 15.99], [1.59, 1.9, 17.11], [1.56, 4.7, 6.71], [9.4, 3.13, 7.94], [1.57, 4.7, 9.29], [9.4, 3.14, 10.56], [1.57, 4.7, 11.86], [3.13, 6.3, 13.13], [1.54, 4.68, 14.42], [9.34, 3.18, 15.77], [1.78, 4.78, 16.98], [1.56, 7.84, 6.71], [9.4, 6.27, 7.94], [1.57, 7.84, 9.29], [9.4, 6.27, 10.56], [1.57, 7.84, 11.86], [3.11, 0.0, 13.2], [1.52, 7.92, 14.52], [0.07, 6.21, 15.77], [1.84, 7.66, 17.0], [4.7, 1.57, 6.71], [3.13, 9.4, 7.94], [4.7, 1.57, 9.29], [3.13, 0.0, 10.56], [4.7, 1.57, 11.86], [6.27, 3.11, 13.13], [4.7, 1.47, 14.48], [3.13, 0.01, 15.89], [4.66, 1.82, 17.09], [4.7, 4.7, 6.71], [3.13, 3.13, 7.94], [4.7, 4.7, 9.29], [3.13, 3.14, 10.56], [4.7, 4.7, 11.86], [6.27, 6.3, 13.16], [4.71, 4.7, 14.39], [3.13, 3.14, 15.63], [4.7, 4.69, 17.05], [4.7, 7.84, 6.71], [3.13, 6.27, 7.94], [4.7, 7.84, 9.29], [3.13, 6.27, 10.56], [4.7, 7.84, 11.86], [6.3, 9.4, 13.2], [4.72, 7.94, 14.48], [3.19, 6.28, 15.59], [4.72, 7.59, 17.08], [7.83, 1.57, 6.71], [6.27, 9.4, 7.94], [7.83, 1.57, 9.29], [6.27, 0.0, 10.56], [7.84, 1.57, 11.86], [9.39, 3.11, 13.19], [7.89, 1.48, 14.52], [6.28, 9.4, 15.9], [7.59, 1.75, 17.0], [7.83, 4.7, 6.71], [6.27, 3.13, 7.94], [7.83, 4.7, 9.29], [6.27, 3.14, 10.56], [7.84, 4.7, 11.86], [0.01, 6.3, 13.19], [7.87, 4.72, 14.42], [6.22, 3.12, 15.59], [7.64, 4.62, 16.97], [7.83, 7.84, 6.71], [6.27, 6.27, 7.94], [7.83, 7.84, 9.29], [6.27, 6.27, 10.56], [7.84, 7.84, 11.86], [0.0, -0.0, 13.19], [7.91, 7.9, 14.54], [6.27, 6.27, 15.64], [7.83, 7.5, 17.1], [2.84, 3.74, 27.58], [3.79, 6.56, 27.86], [3.78, 6.56, 24.85], [2.84, 3.74, 24.77], [2.86, 3.71, 21.85], [3.75, 6.53, 21.86], [3.26, 6.46, 18.99], [3.09, 3.42, 18.71], [4.72, 9.39, 27.58], [5.67, 2.8, 27.86], [5.66, 2.8, 24.85], [4.72, 9.38, 24.77], [4.72, 9.38, 21.85], [5.7, 2.83, 21.86], [6.18, 2.91, 19.0], [4.74, 0.01, 18.89], [8.49, 1.86, 27.58], [0.02, 4.68, 27.86], [0.02, 4.68, 24.85], [8.48, 1.86, 24.77], [8.53, 1.89, 21.9], [0.02, 4.68, 21.87], [0.0, 4.67, 18.88], [8.99, 1.85, 19.02], [0.96, 7.51, 27.58], [1.9, 0.92, 27.86], [1.9, 0.92, 24.85], [0.96, 7.5, 24.77], [0.91, 7.47, 21.9], [1.93, 0.9, 21.97], [2.03, 0.45, 19.15], [0.46, 7.48, 19.03], [6.6, 5.63, 27.58], [7.55, 8.44, 27.86], [7.54, 8.44, 24.85], [6.6, 5.62, 24.77], [6.58, 5.65, 21.85], [7.52, 8.46, 21.98], [7.42, 8.88, 19.18], [6.33, 5.95, 18.71]], "largest_force_eV_per_A": 0.022}, "run_times": ["structure search with the learned potential PET-MAD and D3 (121 atoms): 227 s on 16 vCPUs (AMD EPYC).", "r²SCAN+rVV10 relaxation of a slab in our DFT code, 3 runs (40 to 121 atoms): 45 to 324 s each on 16 vCPUs (AMD EPYC).", "r²SCAN+rVV10 single point of a slab in our DFT code, 3 runs (40 to 121 atoms): 36 to 534 s each on 16 vCPUs (AMD EPYC)."]}